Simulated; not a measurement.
{"formula": "Mn4Pd5Au", "space_group": "C2/m", "property": "Bader charges", "method": {"name": "r²SCAN, with Bader's analysis of the density", "program": "our DFT code", "known_error": "In our tests on over 100 crystals, our DFT code's and VASP's mean charges of an element differed by 0.01 e in the median, and by about 0.3 e at most, in perchlorates, where our DFT code's match a calculation with all the electrons."}, "notes": ["Sites are numbered by element in the order of the structure's list, and are given only where an element's atoms differ by 0.05 e or more.", "A Bader charge is not an oxidation state: in a salt it's usually smaller, and in an alloy it also counts how the atoms share the space.", "Our own script averages the atoms' charges, and gives any maximum of the density on a bond between two like atoms of a non-metal or metalloid to those atoms.", "Electrons between the atoms, as in an electride, count as an atom's unless the density has a maximum there.", "The values leave out spin–orbit coupling.", "The remaining notes are on the crystal's structure and ground state.", "r²SCAN can give a metal moments that are too large, or that the real one lacks, and can choose the wrong order.", "r²SCAN's large moments on Mn made several metals' volumes over 5% too large in our tests."], "values": {"mean_charges_e": {"Mn": 0.86, "Pd": -0.55, "Au": -0.7}, "charges_of_unlike_sites_e": {"Mn1": 0.82, "Mn2": 0.9, "Pd1": -0.36, "Pd2": -0.66, "Pd3": -0.54}, "mean_basin_volumes_Å3": {"Mn": 11.3, "Pd": 17.2, "Au": 19.4}}, "structure": {"cell": {"a": 14.159, "b": 4.009, "c": 5.479, "beta": 104.45}, "sites": [["Mn", "4i", 0.2013, 0, 0.6095], ["Mn", "4i", 0.4022, 0, 0.1732], ["Pd", "2a", 0, 0, 0], ["Pd", "4i", 0.2046, 0, 0.1124], ["Pd", "4i", 0.3938, 0, 0.6749], ["Au", "2c", 0, 0, 0.5]], "relaxed_in": "r²SCAN", "starting_structure": "a calculated one from the Alexandria database"}, "ground_state": {"method": "r²SCAN", "program": "our DFT code", "energy_above_hull_meV_per_atom": 15, "magnetic_order": "antiferromagnetic"}, "run_times": {"this_property": ["Our DFT code, r²SCAN single point with Bader charges (20 atoms, 288 k-points, spin-polarised): 44 s on 16 vCPUs (AMD EPYC)."]}}